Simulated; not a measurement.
{"formula": "FrEuPS4", "space_group": "P2_1/m", "property": "band gap", "method": {"name": "HSE06, without phonons or spin–orbit coupling", "program": "our DFT code", "known_error": "In our tests on three rock-salt chalcogenides of divalent europium, HSE06's gap was 1 to 1.5 eV narrower than the measured one, and we have no test on its other compounds."}, "notes": ["With divalent europium this gap depends on the code: VASP's is usually about 0.3 eV narrower than our DFT code's.", "HSE06 with spin–orbit coupling isn't set up here for magnets.", "Spin–orbit coupling, which is left out, may change this gap.", "Coordinates of k are in the reciprocal axes of the conventional cell.", "The remaining notes are on the crystal's structure and ground state.", "Nearly all the compounds of Fr from which the hull is built are copies of like elements' compounds, so a missing competing phase is likelier than usual.", "r²SCAN can make the volume of a compound of divalent Eu 5% too small.", "r²SCAN puts europium's filled 4f states too high, so the real gap may be much wider than r²SCAN's.", "The ground state's two gaps alone don't show whether spin–orbit coupling has inverted the bands.", "r²SCAN+rVV10 can choose the wrong magnetic order, or give one to a crystal that really has none."], "caution": "The crystal's structure or ground state is in some doubt; see the notes after the results.", "structure": {"cell": {"a": 6.239, "b": 6.776, "c": 9.799, "beta": 111.51}, "sites": [["Fr", "2e", 0.1792, 0.25, 0.4159], ["Eu", "2e", 0.2854, 0.25, 0.969], ["P", "2e", 0.6721, 0.25, 0.8127], ["S", "2e", 0.8574, 0.25, 0.0348], ["S", "2e", 0.8788, 0.25, 0.6944], ["S", "4f", 0.4657, 0.0045, 0.7709]], "relaxed_in": "r²SCAN+rVV10", "starting_structure": "a guess, made by putting other elements into another crystal's structure, with its cell estimated from like compounds, by learned potentials and a fit to DFT's volumes"}, "values": {"band_gap_eV": 2.1, "gap_type": "direct", "valence_top_at": "zone-boundary point k = (0.5, 0, 0)", "conduction_bottom_at": "zone-boundary point k = (0.5, 0, 0)", "least_direct_gap_eV": 2.1, "band_gap_with_spin_orbit_eV": null}, "ground_state": {"method": "r²SCAN+rVV10", "program": "our DFT code", "energy_above_hull_meV_per_atom": 0, "band_gap_eV": 0.39, "band_gap_with_spin_orbit_eV": 0.19, "magnetic_order": "ferromagnetic", "kind_of_order_is_decided_in_this_method": false}, "notes_on_the_results": {"notes": ["Both edges belong to the majority spin.", "The valence bands are as high at Γ, to within 0.01 eV.", "The remaining notes are on the crystal's structure and ground state.", "The magnetic order is undecided, since the lowest states are too close to rank with confidence."]}, "run_times": {"this_property": ["Our DFT code, HSE06 single point with band energies (14 atoms, 24 k-points, bands at 4 k-points, spin-polarised): 39 s on 32 vCPUs (Intel Xeon)."]}}